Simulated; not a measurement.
{"material": "amorphous In₀.₇Si₀.₃O₁N₀.₄₃ on Ge", "family": "amorphous insulators on silicon, germanium and other cubic channels", "design": {"channel": "Ge", "host": "In", "guest": "Si", "share": 0.3, "nitrogen": 0.3}, "what": "one cell of amorphous In₀.₇Si₀.₃O₁N₀.₄₃", "formula": "In35N21O51Si15", "method": "Quenched from the melt with the learned potential PET-MAD, which also gave the vibrations, and relaxed with its cell in r²SCAN (our DFT code). The gap with vibrations is from one snapshot, so its difference from the gap at rest is noisy. A gap is at Γ. It passes over one filled level for every 20 anions, and up to as many empty ones that are spread over fewer than ten atoms. The optical permittivity is from r²SCAN in VASP.", "check_against_measurements": {"summary": "This method failed its check, against internal photoemission from one group on 12 channels and photoemission from seven groups on silicon. Between channels, a change in the insulator's conduction edge over the channel's valence edge was 0.68 eV off (root mean square), where 0.5 was allowed and predicting no change gives 0.70. A change of insulator was 0.69 eV off for electrons, against 0.64, and 0.87 for holes, against 0.92. Without silica, both were about twice as far off as predicting no change. Against internal photoemission, the conduction edges of insulators other than silica lay 0.5 eV too low on silicon, on average, and 0.5 eV too high on germanium. Barriers for holes were 0.7 eV too high on average, and Al₂O₃'s and HfO₂'s on silicon 0.9 to 2.3 eV too high. Nine of the alloy channels weren't compared, SiGe among them. The channel's gap, which the barrier for electrons subtracts, is unchecked, as are the density, the permittivity and the bonds.", "properties": {}}, "caveats": ["By our own rule, a cell is partly crystallised if its cations' strongest Bragg peak is over half a perfect crystal's. Glassy ones have 0.15 to 0.4 of it, and some lie between.", "The hybrid's gaps of these glasses can miss those of real films by about 2 eV either way. Silica's is 9.9 eV against a measured 8.9 (Afanas'ev and Stesmans, 2000)."], "quench_ps": 13.8, "partly_crystallised": false, "density_g_cm3": 5.599, "optical_permittivity_zz": 14.805, "gap_ev": {"r2scan": 2.528, "hse06": 3.257, "dielectric_dependent_pbe0": 2.672, "dielectric_dependent_pbe0_with_vibrations": 2.588}, "cations": {"In": {"anions_around": 5.057, "median_bond_angstrom": 2.185}, "Si": {"anions_around": 4.0, "median_bond_angstrom": 1.65}}, "largest_force_left_ev_angstrom": 0.069, "structure_from_learned_potential": {"lattice_angstrom": [[11.865, 0.0, 0.0], [0.0, 11.865, 0.0], [0.0, 0.0, 11.865]], "sites_fractional": [["In", 0.5057, 0.169, 0.1167], ["O", 0.071, 0.2861, 0.7322], ["O", 0.8596, 0.2361, 0.2916], ["O", 0.0295, 0.3687, 0.993], ["In", 0.2994, 0.5526, 0.741], ["In", 0.6297, 0.4214, 0.0687], ["O", 0.9274, 0.5965, 0.4147], ["Si", 0.6154, 0.0241, 0.4553], ["In", 0.3512, 0.7519, 0.4709], ["In", 0.3369, 0.1103, 0.82], ["Si", 0.715, 0.8268, 0.3355], ["O", 0.9564, 0.1796, 0.084], ["N", 0.9648, 0.7644, 0.6875], ["O", 0.9801, 0.9152, 0.9157], ["O", 0.0095, 0.4165, 0.3399], ["In", 0.8742, 0.6125, 0.2436], ["In", 0.1207, 0.509, 0.946], ["N", 0.2798, 0.7663, 0.3132], ["In", 0.8146, 0.2511, 0.4816], ["In", 0.0484, 0.2087, 0.9233], ["N", 0.8569, 0.4612, 0.1474], ["Si", 0.1144, 0.947, 0.8872], ["N", 0.982, 0.6153, 0.957], ["N", 0.7057, 0.692, 0.2823], ["N", 0.7515, 0.5768, 0.8419], ["O", 0.6074, 0.8947, 0.4007], ["O", 0.8045, 0.0189, 0.0547], ["Si", 0.2652, 0.0243, 0.5514], ["O", 0.3067, 0.6827, 0.1177], ["N", 0.1704, 0.077, 0.9332], ["Si", 0.8136, 0.1508, 0.7388], ["O", 0.0824, 0.8037, 0.474], ["O", 0.3616, 0.8994, 0.1249], ["In", 0.9126, 0.6374, 0.7926], ["O", 0.2536, 0.4444, 0.1636], ["O", 0.1733, 0.8414, 0.9609], ["O", 0.9614, 0.9918, 0.3429], ["O", 0.5982, 0.3598, 0.6732], ["O", 0.6691, 0.3033, 0.3744], ["In", 0.9446, 0.0229, 0.1666], ["Si", 0.6076, 0.0032, 0.7278], ["O", 0.4987, 0.7487, 0.2144], ["N", 0.729, 0.3389, 0.9367], ["Si", 0.7389, 0.2886, 0.2553], ["In", 0.5368, 0.4159, 0.3781], ["In", 0.2736, 0.3286, 0.2951], ["Si", 0.5894, 0.6429, 0.2083], ["In", 0.0192, 0.7642, 0.0357], ["In", 0.4305, 0.8191, 0.7295], ["Si", 0.7068, 0.9323, 0.0982], ["N", 0.6892, 0.878, 0.7387], ["O", 0.339, 0.0684, 0.4459], ["O", 0.5886, 0.0038, 0.087], ["O", 0.844, 0.4218, 0.5091], ["In", 0.3667, 0.4315, 0.029], ["O", 0.4733, 0.5615, 0.7289], ["N", 0.2903, 0.5402, 0.9212], ["In", 0.144, 0.7985, 0.6498], ["In", 0.8816, 0.9942, 0.4969], ["O", 0.9206, 0.4604, 0.7373], ["O", 0.965, 0.8516, 0.1693], ["O", 0.2346, 0.6335, 0.5585], ["O", 0.5768, 0.0117, 0.5866], ["In", 0.4835, 0.9305, 0.9691], ["In", 0.668, 0.7906, 0.5838], ["O", 0.1246, 0.503, 0.7659], ["In", 0.6372, 0.6933, 0.9163], ["In", 0.9309, 0.7306, 0.5174], ["N", 0.7993, 0.8308, 0.4578], ["O", 0.2383, 0.4861, 0.3906], ["O", 0.1295, 0.9472, 0.751], ["O", 0.8097, 0.2622, 0.6603], ["Si", 0.0451, 0.4176, 0.6933], ["O", 0.3958, 0.0886, 0.9939], ["Si", 0.4146, 0.1545, 0.3692], ["O", 0.298, 0.8928, 0.5817], ["In", 0.2109, 0.5957, 0.2496], ["In", 0.0824, 0.12, 0.3628], ["N", 0.491, 0.7343, 0.5777], ["Si", 0.9613, 0.4667, 0.4535], ["Si", 0.2044, 0.5016, 0.5228], ["O", 0.1358, 0.0043, 0.2216], ["O", 0.2709, 0.7332, 0.7602], ["In", 0.7473, 0.4508, 0.6861], ["O", 0.7377, 0.0854, 0.4543], ["In", 0.8527, 0.4719, 0.9633], ["In", 0.0632, 0.1283, 0.6469], ["O", 0.4158, 0.2602, 0.7703], ["In", 0.2637, 0.0552, 0.1141], ["N", 0.6789, 0.116, 0.783], ["In", 0.309, 0.7187, 0.9447], ["O", 0.8904, 0.1669, 0.8547], ["N", 0.4741, 0.7664, 0.9015], ["N", 0.897, 0.0461, 0.6711], ["O", 0.5205, 0.5317, 0.2551], ["In", 0.7874, 0.1858, 0.0049], ["O", 0.1353, 0.0283, 0.5069], ["O", 0.6147, 0.6022, 0.0767], ["In", 0.0954, 0.8412, 0.3009], ["O", 0.6691, 0.6041, 0.6078], ["O", 0.9768, 0.1786, 0.4939], ["O", 0.7029, 0.8227, 0.021], ["N", 0.7497, 0.4212, 0.2], ["Si", 0.5304, 0.5942, 0.61], ["N", 0.367, 0.1682, 0.2326], ["O", 0.7413, 0.914, 0.2316], ["N", 0.0668, 0.4619, 0.5547], ["In", 0.5851, 0.2761, 0.8319], ["O", 0.6749, 0.2065, 0.1647], ["O", 0.2804, 0.4264, 0.6109], ["In", 0.8677, 0.9009, 0.7731], ["O", 0.2577, 0.114, 0.6556], ["O", 0.5389, 0.1004, 0.3741], ["O", 0.4859, 0.5045, 0.5164], ["In", 0.4328, 0.3332, 0.6079], ["O", 0.1292, 0.2412, 0.2503], ["Si", 0.366, 0.782, 0.1951], ["In", 0.9863, 0.3318, 0.1877], ["N", 0.4735, 0.9874, 0.7867], ["O", 0.0563, 0.6678, 0.2151], ["N", 0.4092, 0.2903, 0.4254], ["N", 0.4951, 0.3206, 0.0141]]}, "structure_after_r2scan": {"lattice_angstrom": [[12.043, 0.279, -0.106], [0.279, 11.579, -0.056], [-0.106, -0.056, 11.812]], "sites_fractional": [["In", 0.4905, 0.1866, 0.1206], ["O", 0.0657, 0.279, 0.7359], ["O", 0.868, 0.2367, 0.2906], ["O", 0.0318, 0.3684, 0.9964], ["In", 0.312, 0.5413, 0.7577], ["In", 0.6402, 0.424, 0.0641], ["O", 0.973, 0.5771, 0.3885], ["Si", 0.6232, 0.0293, 0.4616], ["In", 0.3616, 0.7489, 0.4742], ["In", 0.3243, 0.1123, 0.817], ["Si", 0.7089, 0.8214, 0.3426], ["O", 0.9429, 0.1734, 0.0753], ["N", 0.9664, 0.7536, 0.6825], ["O", 0.9783, 0.9253, 0.9211], ["O", 0.0546, 0.3578, 0.3476], ["In", 0.8803, 0.6509, 0.228], ["In", 0.1361, 0.5001, 0.9574], ["N", 0.2854, 0.7745, 0.3184], ["In", 0.8125, 0.2466, 0.488], ["In", 0.0375, 0.2071, 0.9204], ["N", 0.8663, 0.4741, 0.1617], ["Si", 0.1082, 0.9475, 0.884], ["N", 0.9991, 0.6165, 0.9691], ["N", 0.7018, 0.6871, 0.2837], ["N", 0.7663, 0.5921, 0.8578], ["O", 0.6101, 0.8919, 0.4216], ["O", 0.7831, 0.0208, 0.0601], ["Si", 0.262, 0.0234, 0.5222], ["O", 0.3242, 0.6719, 0.1246], ["N", 0.167, 0.0773, 0.9228], ["Si", 0.8037, 0.1483, 0.7389], ["O", 0.0488, 0.84, 0.4857], ["O", 0.3531, 0.8982, 0.1216], ["In", 0.9301, 0.6348, 0.802], ["O", 0.2423, 0.4481, 0.1655], ["O", 0.1718, 0.8349, 0.9456], ["O", 0.9651, 0.9951, 0.3202], ["O", 0.5892, 0.3611, 0.6913], ["O", 0.6782, 0.3129, 0.3751], ["In", 0.9362, 0.9964, 0.1434], ["Si", 0.6039, 0.0071, 0.7322], ["O", 0.4985, 0.7549, 0.2277], ["N", 0.7342, 0.3543, 0.9244], ["Si", 0.7477, 0.298, 0.2562], ["In", 0.53, 0.4124, 0.3761], ["In", 0.2542, 0.3189, 0.2917], ["Si", 0.5881, 0.6441, 0.2089], ["In", 0.0396, 0.7717, 0.0524], ["In", 0.4305, 0.8191, 0.7314], ["Si", 0.6876, 0.9434, 0.1131], ["N", 0.6848, 0.8744, 0.7428], ["O", 0.3755, 0.0638, 0.4675], ["O", 0.5717, 0.0232, 0.1046], ["O", 0.8725, 0.4077, 0.482], ["In", 0.3874, 0.4759, 0.0721], ["O", 0.4815, 0.5671, 0.7393], ["N", 0.299, 0.5402, 0.9324], ["In", 0.142, 0.7928, 0.647], ["In", 0.8961, 0.9717, 0.4873], ["O", 0.9238, 0.4641, 0.728], ["O", 0.8954, 0.8135, 0.1397], ["O", 0.2187, 0.6479, 0.5394], ["O", 0.5844, 0.035, 0.5927], ["In", 0.48, 0.9384, 0.9779], ["In", 0.676, 0.7804, 0.5873], ["O", 0.1314, 0.4928, 0.7732], ["In", 0.6364, 0.7037, 0.9154], ["In", 0.9395, 0.7014, 0.5116], ["N", 0.8041, 0.8111, 0.4569], ["O", 0.2413, 0.4836, 0.3921], ["O", 0.1122, 0.9467, 0.7457], ["O", 0.7976, 0.2658, 0.6633], ["Si", 0.0495, 0.415, 0.695], ["O", 0.3813, 0.0998, 0.9965], ["Si", 0.4224, 0.1522, 0.3745], ["O", 0.283, 0.8903, 0.5692], ["In", 0.2129, 0.6053, 0.2605], ["In", 0.0492, 0.1505, 0.35], ["N", 0.4987, 0.7338, 0.5831], ["Si", 0.9901, 0.4441, 0.441], ["Si", 0.209, 0.5073, 0.5245], ["O", 0.1115, 0.9457, 0.1526], ["O", 0.2766, 0.7284, 0.7529], ["In", 0.74, 0.4426, 0.7384], ["O", 0.7476, 0.0768, 0.4555], ["In", 0.8647, 0.4868, 0.9801], ["In", 0.0503, 0.1136, 0.6605], ["O", 0.4004, 0.2596, 0.7648], ["In", 0.2451, 0.0611, 0.1125], ["N", 0.6745, 0.1183, 0.795], ["In", 0.3128, 0.7226, 0.9454], ["O", 0.8835, 0.167, 0.8515], ["N", 0.47, 0.7725, 0.9036], ["N", 0.8835, 0.0392, 0.6686], ["O", 0.5172, 0.5274, 0.2444], ["In", 0.7778, 0.1881, 0.9972], ["O", 0.1727, 0.0273, 0.4168], ["O", 0.6046, 0.6082, 0.0742], ["In", 0.1167, 0.8695, 0.3212], ["O", 0.6743, 0.5923, 0.6244], ["O", 0.9735, 0.1539, 0.5025], ["O", 0.6601, 0.8385, 0.0311], ["N", 0.761, 0.4304, 0.1968], ["Si", 0.5377, 0.5895, 0.6188], ["N", 0.3613, 0.1634, 0.2412], ["O", 0.7222, 0.9193, 0.2454], ["N", 0.0809, 0.4546, 0.5563], ["In", 0.5622, 0.2769, 0.8437], ["O", 0.6734, 0.2289, 0.1621], ["O", 0.2962, 0.4421, 0.6122], ["In", 0.8651, 0.8942, 0.7722], ["O", 0.2239, 0.1074, 0.6274], ["O", 0.5517, 0.1059, 0.3706], ["O", 0.4926, 0.5061, 0.5185], ["In", 0.4388, 0.3264, 0.6049], ["O", 0.1345, 0.2053, 0.2076], ["Si", 0.3674, 0.7843, 0.1996], ["In", 0.9895, 0.3262, 0.1726], ["N", 0.4709, 0.9924, 0.7868], ["O", 0.0718, 0.7041, 0.225], ["N", 0.4106, 0.292, 0.427], ["N", 0.4952, 0.3374, 0.0178]]}, "run_times": ["r²SCAN and HSE06 on the channel's crystal in our DFT code (8 atoms): 44 s on 16 vCPUs (Intel Xeon).", "melt, quench and vibrations of the glass with PET-MAD, 6 runs (122 atoms): 1,439 to 3,955 s each on 4 vCPUs (AMD EPYC, Intel Xeon).", "r²SCAN relaxation of the glass in our DFT code, 6 runs (122 atoms): 338 to 1,231 s each on 16 vCPUs (Intel Xeon).", "levels of the glass in our DFT code, once with HSE06 and twice with dielectric-dependent PBE0, 5 runs (122 atoms): 363 to 895 s each on 16 vCPUs (AMD EPYC, Intel Xeon).", "melt and quench of the insulator on the channel with PET-MAD, 10 runs (248 atoms): 619 to 1,505 s each on 16 vCPUs (AMD EPYC, Intel Xeon).", "r²SCAN relaxation of the stack in our DFT code, 10 runs (248 atoms): 288 to 809 s each on 16 vCPUs (AMD EPYC, Intel Xeon)."]}